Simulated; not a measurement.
{"material": "amorphous Al₀.₈Nb₀.₂O₁.₇ on 4H-SiC", "family": "amorphous insulators on GaN and silicon carbide", "design": {"channel": "4H-SiC", "host": "Al", "guest": "Nb", "share": 0.2, "nitrogen": 0}, "what": "band alignment of amorphous Al₀.₈Nb₀.₂O₁.₇ on 4H-SiC(0001)", "method": "The line-up is the mean of 10 stacks in r²SCAN, and the insulator's edges are the median of 6 vibrating cells in dielectric-dependent PBE0. All were quenched with the learned potential PET-MAD. The channel's edges are HSE06's, with spin–orbit coupling. The code is our DFT code, but for the channel's lattice and spin–orbit shift and the permittivity, which are VASP's. The interfaces are abrupt, with no interlayer. A stack has a gap if r²SCAN gives it over 0.3 eV at its one k-point. The others are averaged in, and the barriers are unsound if they are the majority. VASP is version 6.6.1, in our patched build r9 for the channel, and our patched build r10 for the permittivity. Stacks and cells of the glass are tested by their structures, with limits of our own, and those that fail are left out of the means. A stack fails if no chain of bonds leads through its insulator, if it holds a molecule of N₂, or if it partly crystallised. A cell of the glass fails for either of the last two reasons, and also counts as partly crystallised if neighbouring cations' bond-order vectors q₆ overlap by over 0.5 on average. One with a bond between two anions is also run in r²SCAN on 2×2×2 k-points, and fails unless it has a gap of at least 0.5 eV there. Any that fail several tests are counted under only one. The method's own check against measurements was made without these tests. In 1 of the 6 cells of the glass that count, the conduction edge passes over a different number of empty levels in the snapshot than at rest, so its shift with the vibrations is partly a change of level. PET-MAD gives forces in two ways, as the gradient of its energy and by a quicker direct prediction, which needn't agree with it. The glass alone was quenched with the gradient. The stacks, and the glasses in the method's own check against measurements, were quenched with the direct forces. On average, the middles of the stacks' films are 94% as dense as the glass. The optical permittivity is from r²SCAN in VASP.", "check_against_measurements": {"summary": "Barriers for holes were compared with 18 photoemission values from three groups, mostly of simple oxides on GaN. A change of insulator within one group's values was 0.63 eV off, against 1.03 eV for predicting no change, but among the metal oxides alone it was hardly better than predicting no change. Barriers for electrons failed the same check (1.6 eV off, no better than no change), and oxynitrides, the interface's own dipole and the other properties are unchecked.", "properties": {"barrier for holes": {"bar": "missed, with an error in a change of 0.63 eV, where 0.5 was allowed and predicting no change gives 1.03", "least_change_taken_as_resolved": "0.65 eV"}}, "failed": {"barrier for electrons": "an error in a change of 1.63 eV, against a bar of 0.50 and 1.60 for predicting no change"}}, "known_limit": "Against 12 measured cases on GaN and SiC, ten of this method's conduction edges were within about 0.8 eV, as often high as low. MgO's was about 3 eV too low, and that of an oxide of Al and Ti 1.5 eV too high. So a change in the barrier for electrons between insulators was no better than predicting none.", "caveats": ["By our own rule, a cell is partly crystallised if its cations' strongest Bragg peak is over half a perfect crystal's. Glassy ones have 0.15 to 0.4 of it, and some lie between.", "The hybrid's gaps of these glasses can miss those of real films by about 2 eV either way. Silica's is 9.9 eV against a measured 8.9 (Afanas'ev and Stesmans, 2000), and MgO's barriers on GaN are 2.3 eV for holes and 0.1 for electrons, against a measured 1.2 and 2.8 (Supardan and colleagues, 2019)."], "against_photoemission": "This very pair wasn't compared. In the check's Al₂O₃ on 4H-SiC, the insulator's conduction edge over the channel's valence edge is 0.82 eV below one group's measured value, and the barrier for holes is 0.71 eV above one group's measured value. This design may miss by another amount.", "percent_of_stacks_with_a_gap": 100.0, "channel_gap_ev": 3.137, "values": {"electron_barrier_ev": 0.542, "hole_barrier_ev": 2.907, "insulator_gap_ev": 6.586, "density_g_cm3": 3.214, "optical_permittivity": 2.945}, "standard_errors_of_sampling": {"electron_barrier_ev": 0.159, "hole_barrier_ev": 0.105, "insulator_gap_ev": 0.131, "density_g_cm3": 0.069, "optical_permittivity": 0.051}, "tests_of_the_structures": {"stacks": {"calculated": 10, "passed": 10}, "cells_of_the_glass": {"calculated": 6, "passed": 6}}, "definitions": "The barrier for holes is the channel's valence edge less the insulator's, and that for electrons is the insulator's conduction edge less the channel's. By our own rule, the glass's valence edge passes over one filled level for every 20 anions, which in oxides usually puts it 0.2 to 0.7 eV under the highest, and with nitrogen can put it further. Its conduction edge passes over up to as many empty levels that are spread over fewer than ten atoms.", "run_times": ["r²SCAN and HSE06 on the channel's crystal in our DFT code (8 atoms): 8 s on 16 vCPUs (Intel Xeon).", "melt and quench of the insulator on the channel with PET-MAD, 10 runs (288 atoms): 848 to 2,480 s each on 16 vCPUs (AMD EPYC, Intel Xeon).", "r²SCAN relaxation of the stack in our DFT code, 10 runs (384 atoms): 169 to 578 s each on 16 vCPUs (Intel Xeon).", "melt, quench and vibrations of the glass with PET-MAD, on its energy's gradient, 6 runs (119 atoms): 3,544 to 3,651 s each on 4 vCPUs (AMD EPYC).", "r²SCAN relaxation of the glass in our DFT code, 6 runs (119 atoms): 102 to 471 s each on 16 vCPUs (AMD EPYC, Intel Xeon).", "levels of the glass in our DFT code, once with HSE06 and twice with dielectric-dependent PBE0, 6 runs (119 atoms): 171 to 263 s each on 16 vCPUs (AMD EPYC)."]}